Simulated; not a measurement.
{"formula": "Hf2PdSb3", "space_group": "P-4m2", "property": "Mössbauer parameters", "of": {"nucleus": "121Sb"}, "method": {"name": "r²SCAN", "program": "dft", "known_error": "In our tests its isomer shifts missed 16 measured ones by 0.5 mm/s on average, and its quadrupole couplings missed 83 measured ones of various elements, three of them Sb's, by 10% in the median."}, "notes": ["The parameters are for atoms at rest. Velocities are for the γ ray of 37.13 keV. The coupling is eQVzz, for the ground level's tabulated quadrupole moment Q of −543 mb (Stone, IAEA, INDC(NDS)-0833, 2021). A site's number counts its element's sites in the structure's order.", "The isomer shift is against InSb, from the density at the nucleus by a straight line that is fitted to the measured shifts of 16 sites. In our tests that line put InSb itself at +0.47 mm/s, and not at zero. How well it ranks similar crystals hasn't been tested.", "Spin–orbit coupling is left out, which can move the gradients at and beside Hf and Sb. In our tests it moved some heavy elements' by next to nothing, and Bi's in Bi₂Se₃ by over half.", "Where the asymmetry is near 1, the signs and Vzz's axis say little."], "values": {"sites": {"Sb1": {"isomer_shift_mm_per_s": 1.14, "quadrupole_coupling_mm_per_s": 8.29, "Vzz_1e21_V_per_m2": -18.9, "asymmetry": 0, "Vzz_axis": "along c"}, "Sb2": {"isomer_shift_mm_per_s": 0.53, "quadrupole_coupling_mm_per_s": -2.67, "Vzz_1e21_V_per_m2": 6.09, "asymmetry": 0.89, "Vzz_axis": "along c (towards a neighbouring Hf)"}}, "mean_isomer_shift_mm_per_s": 0.73}, "structure": {"cell": {"a": 3.934, "c": 8.568}, "sites": [["Hf", "2g", 0, 0.5, 0.2622], ["Pd", "1a", 0, 0, 0], ["Sb", "1b", 0.5, 0.5, 0], ["Sb", "2g", 0, 0.5, 0.6209]], "relaxed_in": "r²SCAN", "starting_structure": "a calculated one from the Materials Project"}, "ground_state": {"method": "r²SCAN", "program": "dft", "energy_above_hull_meV_per_atom": 91, "magnetic_order": "none"}, "notes_on_the_results": {"notes": ["By Löwdin's projections, Sb1's valence shell holds 1.55 s and 3.56 p electrons, of which the p orbital along the axis of Vzz holds 1.27 electrons, and the two across it 1.14 each on average; Sb2's valence shell holds 1.58 s and 3.58 p electrons, of which the p orbital along the axis of Vzz holds 1.17 electrons, and the two across it 1.20 each on average. These counts move charge from anions to cations, so they compare only between sites with like neighbours, and to about 0.03 electron. In our tests an imbalance of under 0.2 electron followed the gradient poorly. In a few test crystals an s electron was worth about −19 mm/s of shift, and a p electron +1."]}, "run_times": {"this_property": ["r²SCAN single point with electric field gradients (6 atoms, 3,072 k-points): 16 s on 16 vCPUs (AMD EPYC).", "r²SCAN single point with electric field gradients (6 atoms, 1,440 k-points): 38 s on 4 vCPUs (AMD EPYC).", "r²SCAN single point (6 atoms, 648 k-points): 24 s on 4 vCPUs (AMD EPYC).", "Together these used 8.4 vCPU-minutes."]}}